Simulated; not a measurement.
{"formula": "CoNiPt2", "space_group": "Pmmm", "property": "electric field gradients and quadrupole couplings", "method": {"name": "r²SCAN", "program": "our DFT code", "known_error": "These runs use our DFT code's usual PAW data, as the ground state did."}, "notes": ["The gradients are for atoms at rest. Vzz is the tensor's principal value of largest size. A coupling is the size of eQVzz/h, for the isotope's tabulated quadrupole moment Q (Stone, IAEA, INDC(NDS)-0833, 2021).", "Spin–orbit coupling is left out, which can move the gradients at and beside Pt. In our tests it moved some heavy elements' by next to nothing, and Bi's in Bi₂Se₃ by over half.", "We haven't compared a gradient at Pt with measurement, so the known error doesn't cover it.", "The gradients are those of the magnetic state, whose order, uneven filling of the orbitals or slight distortion can give a site a gradient or an asymmetry that the structure's symmetry forbids. Where it makes a site's atoms differ, the largest is given. An NQR line leaves out the hyperfine field of that order, which would split it.", "The remaining notes are on the crystal's structure and ground state.", "r²SCAN puts the magnetic metals Cr, Fe and Co too low in energy beside many of their compounds, so one that has been made can seem unstable, most of all where that element is among its competing phases.", "r²SCAN can give a metal moments that are too large, or that the real one lacks, and can choose the wrong order."], "caution": "Some of these results are doubtful; see the notes after them.", "values": {"sites": {"Co": {"Vzz_1e21_V_per_m2": -5.02, "asymmetry": 0.59, "isotope": "59Co", "quadrupole_coupling_size_MHz": 51.0, "highest_NQR_line_MHz": 10.5}, "Ni": {"Vzz_1e21_V_per_m2": 3.42, "asymmetry": 0.24, "isotope": "61Ni", "quadrupole_coupling_size_MHz": 13.4, "highest_NQR_line_MHz": 6.75}, "Pt": {"Vzz_1e21_V_per_m2": 8.41, "asymmetry": 0.15, "Vzz_axis": "along b"}}}, "structure": {"cell": {"a": 2.686, "b": 3.662, "c": 5.389}, "sites": [["Co", "1a", 0, 0, 0], ["Ni", "1c", 0, 0, 0.5], ["Pt", "2t", 0.5, 0.5, 0.2505]], "relaxed_in": "r²SCAN", "starting_structure": "a calculated one from the Alexandria database"}, "ground_state": {"method": "r²SCAN", "program": "our DFT code", "energy_above_hull_meV_per_atom": 4, "magnetic_order": "ferromagnetic"}, "notes_on_the_results": {"notes": ["By Löwdin's projections in our DFT code, Pt's d orbitals hold 9.03 electrons, and dxy + dx²−y² − (dxz + dyz)/2 − dz² is −0.08, with z along the axis of Vzz. These counts move charge from anions to cations, so they compare only between sites with like neighbours, and to about 0.03 electron. A positive imbalance makes Vzz more positive, but uneven p orbitals, which aren't counted, often outweigh it.", "The gradient at Pt is what is left of large parts that cancel.", "The gradient at Ni is less sure than the known error says. In our repeats of gradients over 0.3 × 10²¹ V/m² that passed our other checks, our DFT code's and VASP's sizes differed by over a quarter at 17 of 48 sites of Ni, against 4% of the sites of most other elements.", "At Co and Ni, a coarser mesh of k-points may change the gradient by up to a quarter, or by 0.04 × 10²¹ V/m² where it is small."]}, "run_times": {"this_property": ["Our DFT code, r²SCAN single point with electric field gradients (4 atoms, 18,480 k-points, spin-polarised): 1.8 min on 16 vCPUs (Intel Xeon).", "Our DFT code, r²SCAN single point with electric field gradients on a coarser k-mesh as a check (4 atoms, 7,260 k-points, spin-polarised): 54 s on 16 vCPUs (Intel Xeon).", "Our DFT code, r²SCAN single point (4 atoms, 3,888 k-points, spin-polarised): 4.7 min on 16 vCPUs (Intel Xeon).", "Together these used 2.0 vCPU-hours."]}}